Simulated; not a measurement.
{"formula": "BaCr(AsO4)2", "space_group": "C2/m", "property": "band gap", "method": {"name": "HSE06, without phonons or spin–orbit coupling", "program": "dft", "known_error": "In our tests on 44 magnetic insulators of 3d metals, HSE06 missed the measured gap, mostly an edge of absorption, by 0.7 eV on average, and was usually too wide."}, "notes": ["Whether the gap is direct is judged in the zone of the magnetic cell, which is twice as large as the crystal's primitive cell and folds its bands.", "The remaining notes are on the crystal's structure and ground state.", "r²SCAN+U can choose the wrong magnetic order, or give one to a crystal that really has none."], "values": {"band_gap_eV": 2.39, "gap_type": "indirect", "least_direct_gap_eV": 2.42, "sizes_of_the_largest_moments_within_atomic_spheres_μB": {"Cr": 1.7}}, "structure": {"cell": {"a": 8.072, "b": 5.394, "c": 7.823, "beta": 95.4}, "sites": [["Ba", "2a", 0, 0, 0], ["Cr", "2c", 0, 0, 0.5], ["As", "4i", 0.3756, 0, 0.6987], ["O", "4i", 0.229, 0, 0.5268], ["O", "4i", 0.3147, 0, 0.8955], ["O", "8j", 0.0041, 0.2442, 0.3183]], "relaxed_in": "r²SCAN+U (U = 1 eV on Cr)", "starting_structure": "a calculated one, made by putting other elements into a structure from the Materials Project or the Crystallography Open Database and relaxing it with the learned potential PET-OMat"}, "ground_state": {"method": "r²SCAN+U", "program": "dft", "energy_above_hull_meV_per_atom": 28, "band_gap_eV": 0.72, "magnetic_order": "antiferromagnetic"}, "run_times": {"this_property": ["HSE06 single point (24 atoms, 32 k-points, spin-polarised): 67 s on 16 vCPUs (AMD EPYC)."]}}